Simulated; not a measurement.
{"formula": "Cs2LiCuH4", "space_group": "Fddd", "property": "relaxed structure and formation energy", "method": {"name": "r²SCAN", "program": "dft", "known_error": "On compounds other than oxides and halides in our tests, it missed measured formation enthalpies by 0.06 eV per atom and volumes by 1.6% on average. Its competing phases and elements may have used any of our builds. Put on one zero, their energies agreed within 0.13 meV per atom in nine of ten, but about one magnetic run in fifty ended in another state."}, "notes": ["A learned potential took the relaxation's first steps, and DFT finished it. No distortion of lower symmetry was looked for, except any that an order of spins or orbitals brings, so the crystal may be unstable against one.", "The hull is built from a list of measured and predicted phases of these elements, in the same method. Most of those were relaxed by a learned potential and then loosely by DFT, which in a few left the potential's cell as it was.", "In our tests the cohesive energies of 22 transition metals missed by 0.4 eV per atom on average, and a compound carries its elements' errors in proportion.", "The formation energy leaves out zero-point energy, which matters with so much hydrogen.", "The formation energy is relative to bcc Cs, bcc Li, fcc Cu and H₂ molecules.", "Our list of phases has no other structure of this formula, so none was compared.", "The gap in r²SCAN is typically 20 to 30% too narrow, by our tests."], "structure": {"origin_choice": 2, "cell": {"a": 4.782, "b": 12.098, "c": 21.98}, "sites": [["Cs", "16g", 0.125, 0.125, 0.298], ["Li", "8a", 0.125, 0.125, 0.125], ["Cu", "8b", 0.125, 0.125, 0.625], ["H", "32h", 0.0912, 0.2965, 0.8348]], "relaxed_in": "r²SCAN", "before_relaxation": {"source": "a guess, made by putting other elements into another crystal's structure, and relaxing or resizing it with learned potentials", "space_group": "Fddd", "origin_choice": 2, "cell": {"a": 4.722, "b": 12.088, "c": 21.779}, "sites": [["Cs", "16g", 0.125, 0.125, 0.2965], ["Li", "8a", 0.125, 0.125, 0.125], ["Cu", "8b", 0.125, 0.125, 0.625], ["H", "32h", 0.0895, 0.2968, 0.8328]]}}, "values": {"formation_energy_eV_per_atom": -0.297, "energy_above_hull_meV_per_atom": 0, "cohesive_energy_eV_per_atom": 2.32, "band_gap_eV": 2.33, "gap_is_direct": true, "least_direct_gap_eV": 2.33, "density_g_per_cm3": 3.56, "volume_Å3_per_atom": 19.87, "magnetic_order": "none", "dimensions_of_bonding": 3, "is_polar": false, "nearest_neighbours_Å": {"Cu–H": 1.66, "Li–H": 1.88, "Cs–H": 3.15}, "neighbours": {"Cs": "8 H at 3.15 to 3.39 Å", "Li": "4 H at 1.88 Å [LiH₄, with angles of 87, 119 and 124°]", "Cu": "4 H at 1.66 Å [CuH₄ tetrahedron, angles 103 to 116°]", "H": "1 Cu at 1.66 Å, 1 Li at 1.88 Å and 4 Cs at 3.15 to 3.39 Å"}, "shortest_distances_of_other_pairs_Å": {"Li–Cu": 2.39, "Cs–Li": 3.67, "Cs–Cu": 3.67, "Cs–Cs": 3.88}, "lowest_mixture_of_other_formulas": [{"formula": "CsCuH2", "space_group": "C2/c", "share_of_atoms": 0.5, "formation_energy_eV_per_atom": -0.206, "structure_is_from": "our own calculations"}, {"formula": "CsLiH2", "space_group": "C2/c", "share_of_atoms": 0.5, "formation_energy_eV_per_atom": -0.37, "structure_is_by_analogy": true}], "energy_above_that_mixture_meV_per_atom": -9}, "notes_on_the_results": {"notes": ["Through its 4 H, Li shares edges with 2 Cu. Through its 4 H, Cu shares edges with 2 Li. That count leaves out Cs.", "The relaxed crystal is itself among the listed phases, one built by analogy with a form of Rb₂LiCuH₄.", "No moments survive from a start with parallel spins.", "The band gap is direct, at a point near k = (0.48, 0, 0). Here k is in the reciprocal axes of the conventional cell."]}, "run_times": {"relaxation_and_ground_state": ["The learned potential PET-MAD, first guess at the structure, which DFT may not use (16 atoms): 12 s on 4 vCPUs (Intel Xeon).", "r²SCAN single point, 2 runs (16 atoms): 14 s (40 k-points, spin-polarised) and 16 s (135 k-points) on 4 vCPUs.", "r²SCAN relaxation (16 atoms, 40 k-points, 6 steps): 20 s on 4 vCPUs (AMD EPYC).", "r²SCAN single point with band energies, 2 runs (16 atoms, 40 k-points): 6 s (bands at 39 k-points) and 8 s (bands at 43 k-points) on 16 vCPUs (AMD EPYC).", "r²SCAN single point with band energies (16 atoms, 40 k-points, bands at 32 k-points): 12 s on 4 vCPUs (AMD EPYC).", "Together these used 8.7 vCPU-minutes."]}}